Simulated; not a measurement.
{"what": "The passage of one Sn atom through monolayer 1H-WS₂ with a vacancy of one W and three of its S neighbours (cut from the upper face).", "series": ["Metals through monolayer 1H-WS₂ with a vacancy of one W and three of its S neighbours (cut from the upper face) (the metal changes)", "Sn through openings in monolayer 1H-WS₂ (the opening changes)"], "method": "Plane-wave PAW DFT in our DFT code, with a smooth cutoff about 330 eV, Gaussian smearing of 0.01 eV, a dipole correction and a search for lower electronic states at each minimum and top. Structures, and every value that names no other method, are from r²SCAN+rVV10 on Γ alone, at its own lattice constant. The values of HSE06+rVV10, rev-vdW-DF2, RPBE are single points at those structures, and not their own minima or saddles. HSE06's rVV10 has our DFT code's own fitted damping. RPBE has no dispersion. Each value under energies includes the change that r²SCAN+rVV10 gave on a Γ-centred 3×3 k-mesh. The periodic cell is neutral, with one guest, and the sheet free-standing, with no substrate, metal film or field. Energies are static, with no zero-point or thermal terms, and with collinear spin and no spin–orbit coupling.", "search": "The learned potential PET-MAD-S 1.6 proposed the structures: it dropped the atom on up to ten spots of each face (or of one, where they're alike) and put it at 16 random places in the sheet, all within 2.4 Å of the defect's middle, and relaxed 8 ways through, of which 1 had its minima relaxed in DFT. The minima and tops given here were then relaxed in r²SCAN+rVV10, with every atom free and the cell fixed, the tops by a climbing elastic band. The atom was also dropped into the widest channel in r²SCAN+rVV10 itself. The path is the lowest over all those hops, which may be joined through copies by symmetry. Hops that looked far lower than the highest weren't climbed. No path was tried on which the atom stays behind in place of one of the sheet's, so a lower route may exist.", "lab_check": "The barriers are unchecked, as we found no measured one for a metal's passage through a known opening. Against related measurements, mostly on supported sheets or bulk crystals, r²SCAN+rVV10 missed two of our marks. Taking a top under the free atom's energy plus 0.3 eV as passable, it gave 4 of 5 reported outcomes (3 of them inferred with DFT's help), but not the only one that was blocked, Au at bilayer silica. For K on graphene it gave a binding 46% (0.46 eV) stronger, and a height just over 7% lower, than those on graphite, against marks of 25% and 7%. It met our marks on 6 bond lengths in graphene's holes (1.2% off on average; 4 are EXAFS fits of N-doped carbon powders) and on adatoms' sites and magnetism (5 of 6 right, but not Co's site).", "known_errors": "The search can miss a lower path or minimum. A second one, with other random starts and twice the effort, moved 5 of 58 random cases' barriers by over 0.1 eV: one down by 0.4 eV (53%), and four up by 8 to 14%. Another learned potential led DFT to a barrier over 0.1 eV lower in 2 of 27 (by 4 to 5%), and to such a deeper minimum in 1 of 28 (by 7% of its binding). Cells about twice as large moved 10 barriers by 0.05 eV on average (1.5% of their mean, but 45% of the smallest), and their binding energies by up to 7%, though the cases that depend most on the k-mesh weren't among them. In 4 cases VASP, on the same structures, differed by up to 0.02 eV in the barrier (at most 8%) and up to 0.13 eV in the binding energy (29% of that one).", "definitions": "A minimum counts if the guest has pulled none of the sheet's atoms from its place and lies within 3.2 Å of the defect's axis, or else only where no other was found. A landing is the lowest such one that an atom dropped from that side relaxed into, which can lie within the sheet, or at which the proposed paths stopped at over 2.1 Å from the middle on that side, if the way from there has the same top. A barrier is the path's top over that landing, so it leaves out the energy to get away again afterwards. The binding energy is the free atom's and the empty sheet's, less that of the deepest minimum that counts, which needn't lie on the path. A height is over the sheet's middle plane, as that lies about the atom. The solid metal is β-Sn.", "empty_sheet": {"cell": "W26S51", "unstrained_lattice_constant_A": 3.17, "faces_are_alike": false, "widest_straight_channel_radius_to_the_nuclei_A": 1.7, "cell_moment_muB": {"r²SCAN+rVV10": 0.0, "HSE06+rVV10": 0.0, "rev-vdW-DF2": 0.0, "RPBE": 0.0}, "highest_filled_and_lowest_empty_level_from_the_upper_vacuum_eV": {"r²SCAN+rVV10": [-5.67, -4.69], "HSE06+rVV10": [-5.92, -4.55]}, "about": "This is the lowest form that was found from starts near the plain cut. One whose atoms have hopped to other sites could be lower.", "largest_move_as_the_opening_relaxed_A": 2.45, "rebuilt": "Its lowest form that was found, which is used here, has moved one S from a height of -1.6 to 0.8 Å."}, "free_atom_moment_muB": {"r²SCAN+rVV10": 2.0, "HSE06+rVV10": 2.0, "rev-vdW-DF2": 2.0, "RPBE": 2.0}, "outcome": "In r²SCAN+rVV10 the opening holds the atom 2.2 eV more tightly than the perfect sheet does, so getting away costs more than passing.", "energies": {"barrier_from_above_eV": {"r²SCAN+rVV10": 0.65, "HSE06+rVV10": 0.52, "rev-vdW-DF2": 0.81, "RPBE": 0.84}, "barrier_from_below_eV": {"r²SCAN+rVV10": 0.87, "HSE06+rVV10": 0.73, "rev-vdW-DF2": 0.99, "RPBE": 1.01}, "binding_energy_eV": {"r²SCAN+rVV10": 3.23, "HSE06+rVV10": 3.39, "rev-vdW-DF2": 3.25, "RPBE": 2.48}, "top_over_the_free_atom_eV": {"r²SCAN+rVV10": -2.36, "HSE06+rVV10": -2.66, "rev-vdW-DF2": -2.26, "RPBE": -1.47}, "deepest_minimum_over_the_solid_metal_eV": {"r²SCAN+rVV10": 0.16}, "top_over_the_solid_metal_eV": {"r²SCAN+rVV10": 1.03}, "deepest_minimum_over_an_adatom_on_the_perfect_sheet_eV": {"r²SCAN+rVV10": -2.22, "HSE06+rVV10": -2.4, "rev-vdW-DF2": -2.22, "RPBE": -2.01}, "top_over_an_adatom_on_the_perfect_sheet_eV": {"r²SCAN+rVV10": -1.34, "HSE06+rVV10": -1.68, "rev-vdW-DF2": -1.23, "RPBE": -1.0}}, "rates": {"about": "log₁₀ of the passages a second of an atom at the upper landing, by Arrhenius's law with an assumed, and not calculated, attempt frequency of 10¹³ per second. It leaves out getting away on the far side, and the atom's leaving by easier ways.", "at_100_C": {"r²SCAN+rVV10": 4.2, "HSE06+rVV10": 6.0, "rev-vdW-DF2": 2.1, "RPBE": 1.7, "spread_in_decades": 4.3}, "at_400_C": {"r²SCAN+rVV10": 8.1, "HSE06+rVV10": 9.1, "rev-vdW-DF2": 6.9, "RPBE": 6.7, "spread_in_decades": 2.4}}, "landing_from_above": {"height_A": 2.36, "nearest_neighbours_A": {"S": [2.87, 2.93], "W": [2.95, 3.1]}, "guest_hirshfeld_moment_muB": 0.0, "guest_bader_charge_e": 0.67, "largest_move_of_a_sheet_atom_A": 0.56, "cell_moment_muB": {"r²SCAN+rVV10": 0.0, "HSE06+rVV10": 0.0, "rev-vdW-DF2": 0.0, "RPBE": 0.0}, "highest_filled_and_lowest_empty_level_from_the_upper_vacuum_eV": {"r²SCAN+rVV10": [-5.13, -4.72], "HSE06+rVV10": [-5.34, -4.59]}}, "landing_from_below": {"nearest_neighbours_A": {"S": [2.7, 2.7], "W": [3.19, 3.19]}, "guest_hirshfeld_moment_muB": 0.0, "guest_bader_charge_e": 0.68, "largest_move_of_a_sheet_atom_A": 0.57, "cell_moment_muB": {"r²SCAN+rVV10": 0.0, "HSE06+rVV10": 0.0, "rev-vdW-DF2": 0.0, "RPBE": 0.0}, "highest_filled_and_lowest_empty_level_from_the_upper_vacuum_eV": {"r²SCAN+rVV10": [-5.44, -4.79], "HSE06+rVV10": [-5.65, -4.68]}}, "top_of_the_path": {"height_A": -1.34, "nearest_neighbours_A": {"S": [2.42, 2.45], "W": [2.65, 2.98]}, "guest_hirshfeld_moment_muB": 0.0, "guest_bader_charge_e": 0.8, "largest_move_of_a_sheet_atom_A": 1.08, "cell_moment_muB": {"r²SCAN+rVV10": 0.0, "HSE06+rVV10": 0.0, "rev-vdW-DF2": 0.0, "RPBE": 0.0}, "highest_filled_and_lowest_empty_level_from_the_upper_vacuum_eV": {"r²SCAN+rVV10": [-5.59, -5.02], "HSE06+rVV10": [-5.86, -4.89]}, "energy_of_bending_the_sheet_alone_eV": 2.08}, "path": {"about": "From above to below, in r²SCAN+rVV10, without the finer mesh. Energies count from the landing from above, and the images' include the smearing's entropy.", "steps": [{"minimum_eV": 0.0, "height_A": 2.36, "nearest_neighbours_A": {"S": [2.87, 2.93], "W": [2.95, 3.1]}}, {"hop": "climbed", "top_eV": 0.52, "images_height_A": [2.36, 1.89, 1.42, 0.91, 0.2], "images_eV": [0.0, 0.24, 0.26, 0.52, 0.09], "images_cell_moment_muB": [0, 0, 0, 0, 0]}, {"minimum_eV": 0.09, "height_A": 0.2, "nearest_neighbours_A": {"S": [2.51, 2.55, 2.64], "W": [2.8, 2.81, 3.11, 3.12]}}, {"hop": "climbed", "top_eV": 0.64, "images_height_A": [0.2, -0.24, -0.72, -1.34, -1.79, -1.94, -2.02, -2.45, -2.72], "images_eV": [0.09, 0.19, 0.45, 0.64, 0.56, 0.34, 0.12, 0.08, -0.23], "images_cell_moment_muB": [0, 0, 0, 0, 0, 0, 0, 0, 0]}, {"minimum_eV": -0.23, "nearest_neighbours_A": {"S": [2.7, 2.7], "W": [3.19, 3.19]}}], "crosses_this_far_from_the_axis_A": 0.5}, "structures": {"about": "Cartesian positions in Å, from r²SCAN+rVV10, of the guest and of 24 of the sheet's atoms about its way.", "cell": [[14.265, 8.236, 0.0], [-14.265, 8.236, 0.0], [0.0, 0.0, 17.0]], "empty": ["W 3.17 0.02 -0.01", "S 4.71 -0.87 1.56", "S 4.72 -0.92 -1.58", "S -2.96 1.71 1.44", "S -3.17 1.83 -1.69", "S 1.16 -0.67 0.84", "W -1.57 2.78 -0.19", "S 0.06 1.61 -1.25", "W 1.62 2.80 -0.10", "S 3.09 1.85 1.53", "S 3.17 1.78 -1.62", "W 0.00 -5.48 -0.03", "W -1.62 -2.80 -0.10", "S -0.05 -3.60 1.53", "S 0.05 -3.64 -1.62", "W 1.57 -2.75 -0.01", "S 3.10 -3.64 1.56", "S 3.16 -3.63 -1.58", "S -3.17 -3.63 1.51", "S -3.15 -3.70 -1.64", "S -4.68 -0.91 1.47", "S -4.79 -0.91 -1.67", "W -3.19 -0.04 -0.19", "S -1.36 -0.86 -1.25"], "landing_from_above": ["Sn -1.44 -1.04 2.20", "W 3.13 0.03 0.03", "S 4.70 -0.87 1.57", "S 4.69 -0.92 -1.55", "S -2.98 1.70 1.46", "S -3.14 1.82 -1.66", "S 1.15 -0.74 0.99", "W -1.53 2.76 -0.14", "S 0.05 1.45 -1.06", "W 1.62 2.77 -0.06", "S 3.09 1.85 1.57", "S 3.15 1.77 -1.59", "W 0.00 -5.44 -0.06", "W -1.63 -2.70 -0.22", "S -0.06 -3.52 1.49", "S 0.09 -3.59 -1.64", "W 1.63 -2.72 -0.01", "S 3.12 -3.65 1.56", "S 3.20 -3.61 -1.59", "S -3.15 -3.59 1.45", "S -3.20 -3.71 -1.67", "S -4.68 -0.93 1.46", "S -4.79 -0.91 -1.67", "W -3.13 -0.07 -0.20", "S -1.58 -0.98 -1.75"], "landing_from_below": ["Sn 1.12 -0.65 -2.41", "W 3.09 -0.02 0.01", "S 4.70 -0.88 1.54", "S 4.69 -0.92 -1.57", "S -3.02 1.74 1.45", "S -3.18 1.84 -1.71", "S 1.33 -0.77 1.37", "W -1.58 2.72 -0.17", "S 0.12 1.58 -1.24", "W 1.62 2.81 -0.09", "S 3.08 1.85 1.53", "S 3.15 1.76 -1.61", "W 0.00 -5.47 -0.04", "W -1.63 -2.81 -0.09", "S -0.06 -3.59 1.53", "S 0.05 -3.61 -1.61", "W 1.56 -2.67 0.01", "S 3.11 -3.63 1.54", "S 3.14 -3.60 -1.57", "S -3.19 -3.64 1.52", "S -3.16 -3.71 -1.65", "S -4.66 -0.91 1.46", "S -4.75 -0.90 -1.66", "W -3.15 0.01 -0.17", "S -1.30 -0.90 -1.24"], "top_of_the_path": ["Sn 0.36 -0.74 -1.31", "W 3.20 0.05 0.08", "S 4.76 -0.87 1.61", "S 4.72 -0.91 -1.52", "S -3.00 1.63 1.39", "S -3.20 1.86 -1.71", "S 1.41 -0.73 1.34", "W -1.61 2.77 -0.14", "S 0.07 1.69 -1.23", "W 1.69 2.80 -0.01", "S 3.16 1.88 1.62", "S 3.19 1.77 -1.57", "W -0.01 -5.49 -0.06", "W -1.66 -2.69 -0.30", "S -0.13 -3.52 1.40", "S 0.03 -3.73 -1.70", "W 1.57 -2.75 -0.07", "S 3.09 -3.61 1.58", "S 3.19 -3.64 -1.58", "S -3.12 -3.55 1.38", "S -3.20 -3.75 -1.75", "S -4.62 -0.94 1.39", "S -4.85 -0.91 -1.73", "W -3.15 -0.10 -0.31", "S -1.89 -1.04 -2.17"]}, "run_times": ["relaxation with r²SCAN+rVV10 in our DFT code (3 atoms): 5 s on 8 vCPUs (AMD EPYC).", "starting structures, relaxed by the learned potential PET-MAD-S 1.6 (77 atoms): 60 s on 4 vCPUs (AMD EPYC).", "r²SCAN+rVV10 relaxations in our DFT code, with searches for lower electronic states, 31 runs (77 to 78 atoms): 67 to 791 s each on 16 vCPUs (AMD EPYC, Intel Xeon).", "a search for resting places and paths, by the learned potential PET-MAD-S 1.6 (78 atoms): 792 s on 8 vCPUs (AMD EPYC).", "r²SCAN+rVV10 climbing elastic band in our DFT code, with a search for lower electronic states at its top, 2 runs (78 atoms): 296 to 722 s each on 16 vCPUs (AMD EPYC, Intel Xeon).", "single points in our DFT code, with searches for lower electronic states, by r²SCAN+rVV10, rev-vdW-DF2, RPBE, 5 runs (1 to 78 atoms): 109 to 914 s each on 16 vCPUs (AMD EPYC, Intel Xeon).", "HSE06+rVV10 single point in our DFT code, started from r²SCAN+rVV10's, with searches for lower electronic states, 3 runs (78 atoms): 29 to 54 s each on one H100.", "single points in our DFT code, with searches for lower electronic states, by r²SCAN+rVV10 (77 atoms): 195 s on 16 vCPUs (Intel Xeon).", "HSE06+rVV10 single point in our DFT code, started from r²SCAN+rVV10's, with searches for lower electronic states, 2 runs (1 to 77 atoms): 22 to 36 s each on one H200.", "r²SCAN+rVV10 relaxation of the solid metal in our DFT code (2 atoms): 19 s on 8 vCPUs (AMD EPYC)."]}